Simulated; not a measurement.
{"formula": "Ti4IrN2", "space_group": "Cmcm", "property": "electric field gradients and quadrupole couplings", "method": {"name": "r²SCAN", "program": "dft", "known_error": "These runs use's own PAW data, which differ from the ground state's."}, "notes": ["The gradients are for atoms at rest. Vzz is the tensor's principal value of largest size. A coupling is the size of eQVzz/h, for the isotope's tabulated quadrupole moment Q (Stone, IAEA, INDC(NDS)-0833, 2021). A site's number counts its element's sites in the structure's order.", "Spin–orbit coupling is left out, which can move the gradients at and beside Ir. In our tests it moved some heavy elements' by next to nothing, and Bi's in Bi₂Se₃ by over half."], "caution": "Some of these results are doubtful; see the notes after them.", "values": {"sites": {"Ti1": {"Vzz_1e21_V_per_m2": 2.61, "asymmetry": 0.5, "isotope": "49Ti", "quadrupole_coupling_size_MHz": 15.6, "highest_NQR_line_MHz": 3.25}, "Ti2": {"Vzz_1e21_V_per_m2": -1.83, "asymmetry": 0.53, "isotope": "49Ti", "quadrupole_coupling_size_MHz": 10.9, "highest_NQR_line_MHz": 2.27}, "Ti3": {"Vzz_1e21_V_per_m2": 1.74, "asymmetry": 0.89, "isotope": "49Ti", "quadrupole_coupling_size_MHz": 10.4, "highest_NQR_line_MHz": 2.04}, "Ir": {"Vzz_1e21_V_per_m2": 21.1, "asymmetry": 0.96, "Vzz_axis": "along a", "isotope": "191Ir", "quadrupole_coupling_size_MHz": 417, "highest_NQR_line_MHz": 238}, "N": {"Vzz_1e21_V_per_m2": -0.08, "asymmetry": 0.28, "isotope": "14N", "quadrupole_coupling_size_MHz": 0.042, "highest_NQR_line_MHz": 0.034}}}, "structure": {"cell": {"a": 3.019, "b": 10.429, "c": 10.988}, "sites": [["Ti", "4a", 0, 0, 0], ["Ti", "4c", 0, 0.4151, 0.25], ["Ti", "8f", 0, 0.2638, 0.6048], ["Ir", "4c", 0, 0.1065, 0.25], ["N", "8f", 0, 0.3662, 0.0585]], "relaxed_in": "r²SCAN", "starting_structure": "a calculated one from the Alexandria database"}, "ground_state": {"method": "r²SCAN", "program": "dft", "energy_above_hull_meV_per_atom": 43, "magnetic_order": "none"}, "notes_on_the_results": {"notes": ["By Löwdin's projections in the DFT code, Ir's d orbitals hold 7.96 electrons, and dxy + dx²−y² − (dxz + dyz)/2 − dz² is +0.09, with z along the axis of Vzz. These counts move charge from anions to cations, so they compare only between sites with like neighbours, and to about 0.03 electron. A positive imbalance makes Vzz more positive, but uneven p orbitals, which aren't counted, often outweigh it.", "The gradient at Ir is less sure than the known error says.", "At Ti1, Ti2, Ti3 and N, a coarser mesh of k-points may change the gradient by up to a quarter, or by 0.04 × 10²¹ V/m² where it is small.", "Where the asymmetry is near 1, Vzz's sign and axis say little."]}, "run_times": {"this_property": ["r²SCAN single point with electric field gradients (14 atoms, 1,176 k-points): 70 s on 4 vCPUs (Intel Xeon).", "r²SCAN single point with electric field gradients on a coarser k-mesh as a check (14 atoms, 576 k-points): 32 s on 4 vCPUs (Intel Xeon).", "r²SCAN single point (14 atoms, 576 k-points): 15 s on 16 vCPUs (AMD EPYC).", "Together these used 11 vCPU-minutes."]}}